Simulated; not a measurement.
{"material": "Two layers of WS₂, parallel, under a vertical pressure of 4 GPa", "series": ["Two layers of WS₂, parallel: the vertical pressure changes"], "method": "Plane-wave PAW DFT in VASP, with static nuclei and a dipole correction, for a free-standing stack. It's relaxed in r²SCAN+rVV10 at 380 eV and 12×12 k-points, and again in each of rev-vdW-DF2, optB86b-vdW and LDA, on that method's own lattice. The lattice is the lone layer's. HSE06-D3(BJ) gives single points on the r²SCAN+rVV10 structures, at 350 eV and 9×9 k-points. Levels are generalised Kohn–Sham ones, on the mesh and the lines of symmetry, or for HSE06 on its mesh and at the main method's edges and valleys. Spin–orbit coupling is left out unless it's named, and starts with spin were tried in r²SCAN+rVV10. Each layer's type of structure is assumed, and it may never have been made in that form. The whole upper layer is shifted along the cell's long diagonal, and at each shift only its mean place in the plane is held. Each stacking keeps its symmetry, which in the hollows is threefold. Barriers and stresses are read from a Fourier series through those energies and slopes. The pressure is a constant force on the outermost atoms, whose work the energies include. Real bilayers switch by moving their walls, so the barrier gives no coercive field. The FFT grids are set by hand, so that compared runs share them, and VASP warns wherever one is under its accurate size.", "definitions": "In the eclipsed stacking the facing anions lie over each other, and the hollow ones are a third and two thirds of the cell's long diagonal from it. A stacking's letters are its planes' sites from the bottom, with capitals for the anions and a space between layers. Two layers are parallel if the sites run the same way from the first plane of each to its second. The binding energy is against the layers alone on the same lattice, per area of one interface, and a spacing is between the facing planes of atoms. The potential's step is the electrostatic potential in the vacuum above less that below, and so is positive where the dipole points up. An electron's vacuum level is that much higher below than above. The polarisation is the dipole per area, which is ε₀ times the step. The moved electrons are those that cross the middle of a gap as the layers are put together.", "known_errors": ["Against measurements, r²SCAN+rVV10's mean absolute error, as a share of their mean, is 16% for the steps of BN's and four dichalcogenides' parallel stacks of 2 to 6 layers (chiefly Wang et al., arXiv:2108.07659, and Cao et al., arXiv:2407.20303; 14 values, mostly too low; 18% in changes between like cases, with 13 of 16 the right way; mark met); 2.8% for a BN bilayer's steps up to 1.7 GPa (arXiv:2609.30491; 5 values, mostly too high; 13% in changes between like cases, with 10 of 10 the right way; mark met); 6% for the splittings at K between the layers of WSe₂ (2 values; 36% in changes between like cases, with 1 of 1 the right way; mark met); 7% for bilayers' shear modes (10 values, mostly too low; 29% in changes between like cases, with 4 of 4 the right way; mark met); 6% for their breathing modes (7 values, mostly too low; 48% in changes between like cases, with 5 of 5 the right way; mark met); 51% for a shear wall's width in WS₂ (Weston et al., arXiv:1911.12664, who don't define it; 1 value, too high; mark missed); 0.3% for hexagonal layers' lattice constants, against their bulk crystals' (11 values, mostly too high; 2.2% in changes between like cases, with 53 of 53 the right way; mark met); 1.6% for the distances between layers' middles, against their bulk crystals' (13 values, mostly too high; 3.4% in changes between like cases, with 67 of 67 the right way; mark met). The marks are our own, and were set beforehand.", "Barriers and binding energies weren't checked against measurements. In an early sample of these bilayers, the bridge's energy differs from the RPA's by 6% (40 cases, and 30% at worst) in r²SCAN+rVV10, and by 77% (40 cases, mostly above, and 124% at worst) in HSE06-D3(BJ). Neither the RPA nor HSE06-D3(BJ) has its own spacings, on which that energy depends steeply.", "The LDA has no long-range dispersion. Its binding energies in an early sample of bilayers differ from r²SCAN+rVV10's by 34% (144 cases, mostly below, and 50% at worst).", "In an early sample, Quantum ESPRESSO differs from VASP by 7% (47 cases, mostly below, and at worst −9.9 against +1.9 mV) in the step, and 11% (56 cases, mostly below, and 18% at worst) in the bridge's energy. Each such percentage is the sum of the differences' sizes over the sum of the values'. A later case can differ by more than the sample's worst.", "A Janus layer's own step differs between the codes through Quantum ESPRESSO's potentials, which were made for PBE. In one MoSSe layer its step is 11% under VASP's with PseudoDojo's and 5% over with SG15's, while harder potentials move VASP's by under 2%.", "Band edges and gaps weren't checked against measurements. These methods' gaps, HSE06's included, are usually under a free layer's quasiparticle gap."], "layers_from_the_bottom": [{"layer": "WS₂", "structure": "trigonal prismatic (H)", "r²SCAN+rVV10": {"own_lattice_constant_A": 3.173, "strain_percent": 0.0, "size_of_its_own_step_V": 0.0}}], "symmetry": "The two hollow stackings are each other's mirror images, with the same energy and opposite dipoles. So only the first is listed, and the bridge and the eclipsed stacking have no vertical dipole.", "lattice_constant_A": {"r²SCAN+rVV10": 3.173, "rev-vdW-DF2": 3.17, "optB86b-vdW": 3.168, "LDA": 3.131}, "stackings": {"first hollow": {"sites": "AbA BcB", "spacing_A": {"r²SCAN+rVV10": 2.8, "rev-vdW-DF2": 2.727, "optB86b-vdW": 2.736, "LDA": 2.63}, "potential's_step_mV": {"r²SCAN+rVV10": -104.8, "rev-vdW-DF2": -113.4, "optB86b-vdW": -110.2, "LDA": -137.9, "HSE06-D3(BJ)": -98.2}, "upward_force_left_on_the_upper_layer_eV_per_A_per_cell": {"HSE06-D3(BJ)": -0.194}, "electrons_moved_up_1e12_per_cm2": {"r²SCAN+rVV10": [3.71]}, "rise_of_the_mean_potential_at_the_atoms_between_the_layers_mV": {"r²SCAN+rVV10": -103.5, "rev-vdW-DF2": -111.6, "rev-vdW-DF2 with spin–orbit coupling": -110.5, "optB86b-vdW": -108.3, "LDA": -135.6, "HSE06": -97.3}, "shear_mode_of_rigid_layers_per_cm": {"r²SCAN+rVV10": 25.9, "rev-vdW-DF2": 27.4, "optB86b-vdW": 27.0, "LDA": 30.1}, "breathing_mode_of_rigid_layers_per_cm": {"r²SCAN+rVV10": 46.4, "rev-vdW-DF2": 47.2, "optB86b-vdW": 46.7, "LDA": 48.7}, "gap_eV": {"r²SCAN+rVV10": 1.194, "rev-vdW-DF2": 1.146, "rev-vdW-DF2 with spin–orbit coupling": 1.023, "optB86b-vdW": 1.171, "LDA": 1.041, "HSE06": 1.576}, "valence_and_conduction_edges_against_the_vacuum_above_eV": {"r²SCAN+rVV10": [-5.332, -4.138], "rev-vdW-DF2": [-5.356, -4.21], "rev-vdW-DF2 with spin–orbit coupling": [-5.352, -4.329], "optB86b-vdW": [-5.32, -4.149], "LDA": [-5.263, -4.223], "HSE06": [-5.529, -3.953]}, "their_places": {"r²SCAN+rVV10": ["Γ, with 45% and 55% on the layers from the bottom", "K, with 100% and 0% on the layers from the bottom"], "rev-vdW-DF2 with spin–orbit coupling": ["Γ, with 45% and 55% on the layers from the bottom", "0.53 of the way from Γ to K, with 69% and 31% on the layers from the bottom"], "HSE06": ["Γ, with 46% and 54% on the layers from the bottom", "K, with 100% and 0% on the layers from the bottom"]}, "splitting_of_the_top_two_filled_levels_at_K_meV": {"r²SCAN+rVV10": 121.0, "rev-vdW-DF2": 133.0, "rev-vdW-DF2 with spin–orbit coupling": 133.0, "optB86b-vdW": 129.0, "LDA": 166.0, "HSE06": 115.0}}, "bridge": {"sites": "midway between the hollows", "energy_over_the_first_hollow_meV_per_cell": {"r²SCAN+rVV10": 34.74, "LDA": 44.0, "HSE06-D3(BJ)": 48.45}, "spacing_A": {"r²SCAN+rVV10": 2.892, "LDA": 2.744}, "upward_force_left_on_the_upper_layer_eV_per_A_per_cell": {"HSE06-D3(BJ)": -0.179}}, "eclipsed": {"sites": "AbA AbA", "energy_over_the_first_hollow_meV_per_cell": {"r²SCAN+rVV10": 185.48, "rev-vdW-DF2": 192.29, "optB86b-vdW": 188.02, "LDA": 202.96, "HSE06-D3(BJ)": 249.02}, "spacing_A": {"r²SCAN+rVV10": 3.34, "rev-vdW-DF2": 3.291, "optB86b-vdW": 3.296, "LDA": 3.261}, "upward_force_left_on_the_upper_layer_eV_per_A_per_cell": {"HSE06-D3(BJ)": -0.15}}}, "sliding_between_the_hollows": {"change_in_the_step_from_the_first_to_the_second_mV": {"r²SCAN+rVV10": 209.6, "rev-vdW-DF2": 226.8, "optB86b-vdW": 220.4, "LDA": 275.8, "HSE06-D3(BJ)": 196.4}, "half_the_change_in_polarisation_pC_per_m": {"r²SCAN+rVV10": 0.928, "rev-vdW-DF2": 1.004, "optB86b-vdW": 0.976, "LDA": 1.221, "HSE06-D3(BJ)": 0.87}, "methods_agree_on_that_change's_sign": "yes", "barrier_from_the_lower_hollow_meV_per_cell": {"r²SCAN+rVV10": 34.74, "LDA": 44.0}, "barrier_from_the_lower_hollow_meV_per_A2": {"r²SCAN+rVV10": 3.984, "LDA": 5.183}, "largest_shear_stress_out_of_the_lower_hollow_MPa": {"r²SCAN+rVV10": 1090.0, "rev-vdW-DF2": 1202.0, "optB86b-vdW": 1173.0, "LDA": 1446.0}}, "lone_wall_between_opposite_domains": {"model": "These are worked out from each method's sliding curve and the layer's stiffness, by the continuum Frenkel–Kontorova model of two flat sheets that share the strain, and not from a cell with a wall in it. A shear wall runs along the slip, and a tensile one across it. The width is the slip over its steepest gradient.", "layer's_C11_and_C12_N_per_m": {"r²SCAN+rVV10": [159.1, 35.3], "rev-vdW-DF2": [150.3, 31.2], "optB86b-vdW": [151.2, 31.5], "LDA": [158.4, 32.1]}, "shear_wall's_energy_eV_per_nm": {"r²SCAN+rVV10": 1.509, "rev-vdW-DF2": 1.552, "optB86b-vdW": 1.537, "LDA": 1.722}, "shear_wall's_width_nm": {"r²SCAN+rVV10": 2.85, "rev-vdW-DF2": 2.67, "optB86b-vdW": 2.7, "LDA": 2.49}, "tensile_wall's_energy_eV_per_nm": {"r²SCAN+rVV10": 2.419, "rev-vdW-DF2": 2.466, "optB86b-vdW": 2.442, "LDA": 2.727}, "tensile_wall's_width_nm": {"r²SCAN+rVV10": 4.57, "rev-vdW-DF2": 4.23, "optB86b-vdW": 4.3, "LDA": 3.95}}, "r²SCAN+rVV10_along_the_long_diagonal": {"shift_from_the_eclipsed_stacking_A": [0.0, 0.916, 1.832, 2.29, 2.748], "energy_meV_per_cell": [185.48, 110.5, 0.0, 19.48, 34.74], "spacing_A": [3.34, 3.108, 2.8, 2.851, 2.892], "potential's_step_mV": [0.0, -20.4, -104.8, -69.2, 0.0]}, "r²SCAN+rVV10_structure_in_the_first_hollow": {"cell_A": [[2.7482, -1.5867, 0.0], [2.7482, 1.5867, 0.0], [0.0, 0.0, 24.0]], "fractional_positions": {"S": "0.0000 0.0000 0.3121; 0.0000 0.0000 0.4417; 0.3333 0.3333 0.5584; 0.3333 0.3333 0.6879", "W": "0.3333 0.3333 0.3768; 0.6667 0.6667 0.6231"}}, "run_times": ["r²SCAN+rVV10 relaxation in VASP, 5 runs (3 to 6 atoms): 40 to 344 s each on 8 vCPUs (AMD EPYC).", "r²SCAN+rVV10 relaxation in VASP, 6 runs (3 to 6 atoms): 91 to 546 s each on 16 vCPUs (AMD EPYC).", "r²SCAN+rVV10 single point and bands in VASP (6 atoms): 140 s on 16 vCPUs (AMD EPYC).", "r²SCAN+rVV10 single points in VASP (6 atoms): 459 s on 8 vCPUs (Intel Xeon).", "rev-vdW-DF2 relaxation in VASP, 9 runs (3 to 6 atoms): 31 to 584 s each on 8 vCPUs (AMD EPYC).", "rev-vdW-DF2 single point and bands in VASP (6 atoms): 116 s on 8 vCPUs (AMD EPYC).", "rev-vdW-DF2 single point and bands with spin–orbit coupling in VASP (6 atoms): 280 s on 16 vCPUs (Intel Xeon).", "rev-vdW-DF2 single points in VASP (6 atoms): 271 s on 8 vCPUs (AMD EPYC).", "optB86b-vdW relaxation in VASP, 9 runs (3 to 6 atoms): 34 to 546 s each on 8 vCPUs (AMD EPYC, Intel Xeon).", "optB86b-vdW single point and bands in VASP (6 atoms): 59 s on 8 vCPUs (AMD EPYC).", "optB86b-vdW single points in VASP (6 atoms): 215 s on 8 vCPUs (Intel Xeon).", "LDA relaxation in VASP, 9 runs (3 to 6 atoms): 21 to 571 s each on 8 vCPUs (AMD EPYC, Intel Xeon).", "LDA single point and bands in VASP (6 atoms): 98 s on 8 vCPUs (AMD EPYC).", "LDA single points in VASP (6 atoms): 206 s on 8 vCPUs (AMD EPYC).", "HSE06-D3(BJ) single point in VASP, 3 runs (6 atoms): 389 to 1,212 s each on 32 vCPUs (AMD EPYC, Intel Xeon).", "r²SCAN+rVV10 single points with spin in VASP (6 atoms): 530 s on 8 vCPUs (AMD EPYC).", "r²SCAN+rVV10 single points of the layers, together and alone, in VASP (6 atoms): 174 s on 8 vCPUs (AMD EPYC)."]}